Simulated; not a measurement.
{"formula": "Sc3Zr3PdTe2", "space_group": "P-62m", "property": "electric field gradients and quadrupole couplings", "method": {"name": "r²SCAN", "program": "our DFT code", "known_error": "In our tests on 74 crystals, 83 quadrupole couplings of various elements lay typically 10% from the measured ones, and within 25% four times in five, though small ones can be far off."}, "notes": ["The gradients are for atoms at rest. Vzz is the tensor's principal value of largest size. A coupling is the size of eQVzz/h, for the isotope's tabulated quadrupole moment Q (Stone, IAEA, INDC(NDS)-0833, 2021).", "Spin–orbit coupling is left out, which can move the gradients at and beside Te. In our tests it moved some heavy elements' by next to nothing, and Bi's in Bi₂Se₃ by over half.", "The gradient at Pd is what is left of large parts that cancel. In our repeats of gradients over 0.3 × 10²¹ V/m² that passed our other checks, our DFT code's and VASP's sizes differed by over a quarter at 3 of 36 sites of Pd and 12 of 55 of Pt."], "caution": "Some of these results are doubtful; see the notes after them.", "values": {"sites": {"Sc": {"Vzz_1e21_V_per_m2": -3.67, "asymmetry": 0.52, "Vzz_axis": "at right angles to c (towards a neighbouring Pd)", "isotope": "45Sc", "quadrupole_coupling_size_MHz": 19.5, "highest_NQR_line_MHz": 4.07}, "Zr": {"Vzz_1e21_V_per_m2": -4.86, "asymmetry": 0.61, "isotope": "91Zr", "quadrupole_coupling_size_MHz": 20.7, "highest_NQR_line_MHz": 5.84}, "Pd": {"Vzz_1e21_V_per_m2": 12.1, "asymmetry": 0.0, "isotope": "105Pd", "quadrupole_coupling_size_MHz": 194, "highest_NQR_line_MHz": 58.2}, "Te": {"Vzz_1e21_V_per_m2": -8.17, "asymmetry": 0.0}}}, "structure": {"cell": {"a": 7.858, "c": 3.738}, "sites": [["Sc", "3f", 0.4008, 0, 0], ["Zr", "3g", 0.7519, 0, 0.5], ["Pd", "1a", 0, 0, 0], ["Te", "2d", "1/3", "2/3", 0.5]], "relaxed_in": "r²SCAN", "starting_structure": "a calculated one from the Open Quantum Materials Database"}, "ground_state": {"method": "r²SCAN", "program": "our DFT code", "energy_above_hull_meV_per_atom": 61, "magnetic_order": "none"}, "notes_on_the_results": {"notes": ["At Zr, Pd and Te, a coarser mesh of k-points may change the gradient by up to a quarter, or by 0.04 × 10²¹ V/m² where it is small."]}, "run_times": {"this_property": ["Our DFT code, r²SCAN single point with electric field gradients (9 atoms, 2,662 k-points): 53 s on 16 vCPUs (Intel Xeon).", "Our DFT code, r²SCAN single point with electric field gradients (9 atoms, 1,088 k-points): 51 s on 4 vCPUs (Intel Xeon).", "Together these used 18 vCPU-minutes."]}}